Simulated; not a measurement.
{"formula": "Na2CuF6", "space_group": "P2_1/c", "property": "relaxed structure and formation energy", "method": {"name": "r²SCAN", "program": "dft", "known_error": "On oxides and halides in our tests, it missed measured formation enthalpies by 0.07 eV per atom and volumes by 1% on average. Its competing phases and elements may have used any of our builds. Put on one zero, their energies agreed within 0.13 meV per atom in nine of ten, but about one magnetic run in fifty ended in another state."}, "notes": ["The hull is built from a list of measured and predicted phases of these elements, in the same method. Most of those were relaxed by a learned potential and then loosely by DFT, which in a few left the potential's cell as it was.", "In our tests the cohesive energies of 22 transition metals missed by 0.4 eV per atom on average, and a compound carries its elements' errors in proportion.", "A label such as F1 counts that element's sites, in the structure's order.", "The formation energy is relative to bcc Na, fcc Cu and F₂ molecules.", "r²SCAN can choose the wrong magnetic order, or give one to a crystal that really has none."], "caution": "Some of these results are doubtful; see the notes after them.", "values": {"formation_energy_eV_per_atom": -2.119, "energy_above_hull_meV_per_atom": 11, "cohesive_energy_eV_per_atom": 3.38, "band_gap_eV": 0.55, "gap_is_direct": true, "least_direct_gap_eV": 0.55, "density_g_per_cm3": 3.25, "volume_Å3_per_atom": 12.68, "magnetic_order": "antiferromagnetic", "kind_of_order_is_decided_in_this_method": false, "net_moment_μB_per_formula_unit": 0.0, "dimensions_of_bonding": 3, "is_polar": false, "nearest_neighbours_Å": {"Cu–F": 1.76, "Na–F": 2.3}, "neighbours": {"Na": "8 F (7 at 2.30 to 2.48 and 1 at 2.90 Å) [1 more F at 3.33 Å]", "Cu": "6 F (2 at 1.76, 2 at 1.80 and 2 at 1.90 Å) [CuF₆ octahedron]", "F1": "1 Cu at 1.76 Å and 2 Na at 2.35 Å", "F2": "1 Cu at 1.80 Å and 3 Na (1 at 2.36, 1 at 2.48 and 1 at 2.90 Å)", "F3": "1 Cu at 1.90 Å and 3 Na (1 at 2.30, 1 at 2.37 and 1 at 2.42 Å)"}, "shortest_distances_of_other_pairs_Å": {"Na–Cu": 3.11, "Na–Na": 3.57}, "lowest_mixture_of_other_formulas": [{"formula": "Na3CuF6", "space_group": "P2_1/c", "share_of_atoms": 0.556, "formation_energy_eV_per_atom": -2.532, "structure_is_from": "the Materials Project"}, {"formula": "NaCuF4", "space_group": "Cmc2_1", "share_of_atoms": 0.333, "formation_energy_eV_per_atom": -2.153, "structure_is_from": "our own calculations"}, {"formula": "F2", "space_group": "C2/c", "share_of_atoms": 0.111, "formation_energy_eV_per_atom": -0.048, "structure_is_from": "the Materials Project"}], "energy_above_that_mixture_meV_per_atom": 11}, "structure": {"cell": {"a": 5.473, "b": 5.721, "c": 8.551, "beta": 121.49}, "sites": [["Na", "4e", 0.307, 0.0834, 0.7643], ["Cu", "2a", 0, 0, 0], ["F", "4e", 0.0939, 0.0477, 0.2282], ["F", "4e", 0.2109, 0.7363, 0.0667], ["F", "4e", 0.3302, 0.1711, 0.0485]], "relaxed_in": "r²SCAN", "before_relaxation": {"source": "a calculated one from the Alexandria database", "space_group": "P2_1/c", "cell": {"a": 5.543, "b": 5.772, "c": 8.92, "beta": 122.56}, "sites": [["Na", "4e", 0.2972, 0.0767, 0.7626], ["Cu", "2a", 0, 0, 0], ["F", "4e", 0.1021, 0.047, 0.2276], ["F", "4e", 0.2215, 0.7348, 0.0665], ["F", "4e", 0.3259, 0.1762, 0.0471]]}}, "notes_on_the_results": {"notes": ["DFT reaches this structure both by itself and after a learned potential has taken the relaxation's first steps. No distortion of lower symmetry was looked for, except any that an order of spins or orbitals brings, so the crystal may be unstable against one.", "The lowest orders that were compared lie within 1 meV per magnetic atom of each other, so in this method the crystal would order only below about 10 K, if at all, unless other pairs of spins couple more strongly.", "Through its 8 F, Na shares a face with 1 Cu, edges with 4 Na and 2 Cu, and corners with 6 Na and 1 Cu. Through its 6 F, Cu shares faces with 2 Na, edges with 4 Na, and corners with 2 Na.", "Learned potentials relaxed some other structures of this formula and put them higher, and DFT didn't calculate them, so one may still be lower.", "The magnetic order is undecided, since the lowest states are too close to rank with confidence.", "The gap depends on the order: in r²SCAN and on the same k-points, another state, with a net moment of 1.0 μB per formula unit, has a gap that is 0.09 eV narrower.", "The band gap is direct, at the zone-boundary point k = (0, 0, 0.5). Here k is in the reciprocal axes of the conventional cell.", "Without a U, the gap in r²SCAN of a compound with moments on an open d shell can be several times too narrow."]}, "run_times": {"relaxation_and_ground_state": ["The learned potential PET-MAD, first guess at the structure, which DFT may not use (18 atoms): 14 s on 4 vCPUs (Intel Xeon).", "r²SCAN single point, 3 runs (18 atoms): from 15 s (90 k-points, light settings) to 30 s (48 k-points, spin-polarised) on 4 vCPUs (Intel Xeon), summing to 72 s.", "r²SCAN single point, 19 runs (spin-polarised): from 8 s (18 atoms, 96 k-points, light settings) to 30 s (18 atoms, 168 k-points) on 16 vCPUs (Intel Xeon), summing to 5.9 min.", "r²SCAN relaxation, 2 runs (18 atoms, spin-polarised): 23 s (36 k-points, 7 steps) and 57 s (200 k-points, 11 steps) on 16 vCPUs (Intel Xeon).", "r²SCAN single point with band energies, 2 runs (18 atoms, 168 k-points, spin-polarised): 26 s (bands at 30 k-points) and 49 s (bands at 276 k-points) on 16 vCPUs (Intel Xeon).", "Together these used 2.4 vCPU-hours."]}}